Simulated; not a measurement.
{"formula": "CoAuSnSe3", "space_group": "Cmcm", "property": "Mössbauer parameters", "of": {"nucleus": "197Au"}, "method": {"name": "r²SCAN", "program": "dft", "known_error": "Those of linear gold(I) were 11 to 38% too small, and those of square-planar gold(III) up to 1.9 mm/s off, most of all where the measured one is near zero. These runs use the DFT code's usual PAW data, as the ground state did."}, "notes": ["The hyperfine field rests on the calculated magnetic order, leaves out its orbital and dipolar parts, which can be as large, and isn't given as a value. It has hardly been tested at this nucleus, and may be several times off.", "Spin–orbit coupling is left out, which can move the gradients at and beside Au and Sn. In our tests it moved some heavy elements' by next to nothing, and Bi's in Bi₂Se₃ by over half.", "The gradients are those of the magnetic state, whose order, uneven filling of the orbitals or slight distortion can give a site a gradient or an asymmetry that the structure's symmetry forbids.", "The remaining notes are on the crystal's structure and ground state.", "Without a U, r²SCAN can turn an insulating sulfide or selenide with moments into a metal, as r²SCAN did GaV₄S₈ in our tests, though most such metals had no gap in HSE06 either.", "r²SCAN can give a metal moments that are too large, or that the real one lacks, and can choose the wrong order."], "structure": {"cell": {"a": 3.716, "b": 13.927, "c": 10.082}, "sites": [["Co", "4a", 0, 0, 0], ["Au", "4c", 0, 0.3302, 0.25], ["Sn", "4c", 0, 0.6782, 0.25], ["Se", "4c", 0, 0.036, 0.25], ["Se", "8f", 0, 0.3889, 0.0172]], "relaxed_in": "r²SCAN", "starting_structure": "a calculated one from the Open Quantum Materials Database"}, "values": {"sites": {"Au": {"isomer_shift_mm_per_s": null, "quadrupole_splitting_mm_per_s": -3.45, "Vzz_1e21_V_per_m2": -32.5, "asymmetry": 0.07, "Vzz_axis": "along c", "contact_hyperfine_field_T": null}}}, "ground_state": {"method": "r²SCAN", "program": "dft", "energy_above_hull_meV_per_atom": 90, "magnetic_order": "antiferromagnetic"}, "notes_on_the_results": {"notes": ["The parameters are for atoms at rest. Velocities are for the γ ray of 77.3 keV. The splitting has the sign of eQVzz, for the ground level's tabulated quadrupole moment Q of +547 mb (Stone, IAEA, INDC(NDS)-0833, 2021).", "At Au the isomer shift comes out as +2.06 mm/s.", "At Au the calculation gives a contact hyperfine field of size 9.3 T.", "By Löwdin's projections in the DFT code, Au's d orbitals hold 9.64 electrons, and dxy + dx²−y² − (dxz + dyz)/2 − dz² is +0.12, with z along the axis of Vzz. These counts move charge from anions to cations, so they compare only between sites with like neighbours, and to about 0.03 electron. A positive imbalance makes Vzz more positive, but uneven p orbitals, which aren't counted, often outweigh it.", "The isomer shift is against a source in Pt, from the density at the nucleus by a straight line that is fitted to the measured shifts of 12 sites. It misses those by nearly a fifth of their range, so the shift isn't given as a value."]}, "run_times": {"this_property": ["r²SCAN single point with electric field gradients (24 atoms, 392 k-points, spin-polarised): 6.8 min on 16 vCPUs (Intel Xeon).", "r²SCAN single point with electric field gradients on a coarser k-mesh as a check (24 atoms, 192 k-points, spin-polarised): 4.0 min on 16 vCPUs (Intel Xeon).", "r²SCAN single point (24 atoms, 240 k-points, spin-polarised): 4.3 min on 16 vCPUs (AMD EPYC).", "Together these used 4.0 vCPU-hours."]}}